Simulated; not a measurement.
{"formula": "Cu2NiS4", "space_group": "Imma", "property": "optical response and colour of a metal", "method": {"name": "r²SCAN", "program": "dft", "known_error": "In our tests on 21 metals, its reflectance near 633 nm missed the measured one by 4 percentage points in the median, but by 19 to 28 in copper, TiN and AuAl₂, and in an earlier test by 38 in VN."}, "notes": ["The spectrum is that of independent particles, without local fields or spin–orbit coupling. The free electrons' damping isn't calculated, but taken as 0.1 eV. The transitions between bands are smeared by 0.1 eV, and their lifetimes, which would smooth peaks and dips, are left out.", "A reflectance is a flat surface's at normal incidence, and the colour is that of its mirror reflection in daylight. They and ε are means over polarisations. The film is free-standing and has that mean ε, and the sunlight is AM1.5G. The sphere is far smaller than the wavelength, and a value for a range is a mean over photon energy.", "r²SCAN puts the filled d bands of Cu too high, so any transitions from them begin too low, in a true metal by some tenths of an eV.", "The lowest plasmon is taken as the first energy at which ε₁ rises through zero with an ε₂ under 2, or under 5 if that zero is sharp. The strongest peak of energy loss can lie far higher."], "structure": {"cell": {"a": 6.685, "b": 6.74, "c": 9.928}, "sites": [["Cu", "4c", 0.25, 0.25, 0.25], ["Cu", "4e", 0, 0.25, 0.6369], ["Ni", "4a", 0, 0, 0], ["S", "8h", 0, 0.0161, 0.2294], ["S", "8i", 0.2299, 0.25, 0.0008]], "relaxed_in": "r²SCAN", "starting_structure": "a calculated one from the Alexandria database"}, "values": {"unscreened_plasma_energy_of_free_electrons_eV": 3.11, "least_unscreened_plasma_energy_over_polarisations_eV": 2.66, "polarisation_of_plasmon_and_onset": "along c", "lowest_plasmon_eV": 3.95, "interband_onset_eV": null, "width_of_clear_window_above_plasmon_eV": 0.0, "reflectance_percent": {"450 nm": 48, "550 nm": 53, "633 nm": 53, "650 nm": 53}, "permittivity_at_633_nm": {"ε1": -3.2, "ε2": 14}, "interband_ε2": {"0.5 eV": 64, "0.75 eV": 43, "1 eV": 31, "1.25 eV": 24, "1.5 eV": 21, "2 eV": 14, "3 eV": 7.4, "5 eV": 3.4}, "plasmonic_quality_−ε1/ε2_at_633_nm": 0.23, "colour_CIELAB": {"L*": 77, "a*": -1, "b*": 4, "C*": 4}, "sunlight_absorbed_by_an_opaque_piece_percent": 42, "daylight_through_a_10_nm_film_percent": 35, "width_of_hyperbolic_range_eV": 0.0, "absorption_of_a_small_sphere_in_water_um2_per_um3": {"400 to 700 nm": 27, "700 to 1350 nm": 6.6}, "mean_interband_ε2_from_800_to_2500_nm": 34}, "ground_state": {"method": "r²SCAN", "program": "dft", "energy_above_hull_meV_per_atom": 89, "magnetic_order": "none"}, "notes_on_the_results": {"notes": ["The free electrons' plasma energy is 3.11 eV (2.7 along a, 3.3 along b and 3.3 along c). The plasmon is given for light polarised along c, where the crystal conducts best. With the transitions between bands, the lowest plasmon lies at 3.95 eV, where that polarisation's ε₁ rises through zero and ε₂, with the free electrons' part, is 2.0. With such a loss a zero counts only if its width is under a fifth of its energy, and this one's width is 0.50 eV. By axis, the lowest plasmons are: none under 8 eV (a zero at 0.35 eV is too damped) along a, none under 8 eV (a zero at 4.11 eV is too damped) along b and 3.95 eV along c.", "Up to 8 eV, the mean ε₂ of the transitions between bands has a local peak of 3.8 at 4.7 eV. For light polarised along c, the ε₂ of the transitions between bands is already over 1 at 0.3 eV, the lowest energy that is looked at, so no onset is given. It is over 1 at the plasmon, so no clear window, in which it would stay under 1, opens there.", "At 633 nm, depending on the polarisation, it reflects 55% along a, 53% along b and 51% along c, a contrast of 5 points by the unrounded values.", "Between 0.5 and 5 eV, a small sphere of it in water absorbs with its most prominent peak at 3.73 eV, where its cross-section for each volume is 87 μm² per μm³ and ε is −1.8 + 3.1i for the polarisation that absorbs most. The sphere's plasmon needs ε₁ near −3.5 and a small ε₂.", "From 0.35 eV to 0.52 eV, ε₁ is negative for one polarisation and positive for another, and that is the widest of several such stretches. But to count as hyperbolic it has to be larger in size than ε₂ in both, and no such range is 0.05 eV wide. Within that stretch it comes nearest at 0.42 eV, where ε is 4.6 + 76i along a, −14 + 65i along b and −40 + 97i along c."]}, "run_times": {"this_property": ["r²SCAN single point with independent-particle optics (14 atoms, 300 k-points, 150-point k-mesh for the optics, 160 bands, k·p interpolation between the k-points): 3.0 min on 4 vCPUs (Intel Xeon)."]}}